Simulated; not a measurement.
{"series": "The ions of Rh(C4H6)X, in the gas", "what_changes": "the ligand X", "about": "These values are gathered from the members' own records, and the series may have further members that aren't given here. A pair of members is compared in the methods that have both. The methods disagree on it if two put it in opposite orders, each by more than any stated margin, and it's otherwise too close to tell if one is within that margin. Signs are counted likewise. A percentage is null where the mean size is within the margin. Agreement between methods doesn't show that they're right.", "quantities": [{"quantity": "the vertical ionisation energy, in eV", "methods_and_checks": ["Single points in PySCF, in a triple-zeta basis with diffuse functions (quadruple zeta for CCSD(T)), on ωB97X-D3(BJ) structures, with a shared spin–orbit shift and, unless the value is vertical, zero-point energy. A member may never have been made. The check that follows covers only the members that are marked as within it. On 24 measured vertical ionisation energies of transition metals' compounds (d⁰ and d¹⁰ halides and oxides, metallocenes and two carbonyls), ωB97M-V is off by a mean of 0.22 eV (2.3%), which passes the limit of 5% that was set beforehand, as do its trends."], "members": [{"member": "RhCp(C4H6) (X = Cp)", "ωB97M-V": 7.27, "PBE0-D3(BJ)": 7.18, "r²SCAN-D4": 7.11, "B2GP-PLYP-D3(BJ)": 7.28}, {"member": "Rh(MeCp)(C4H6) (X = MeCp, methylcyclopentadienyl)", "ωB97M-V": 7.19, "PBE0-D3(BJ)": 7.08, "r²SCAN-D4": 7.02, "B2GP-PLYP-D3(BJ)": 7.17}, {"member": "Rh(acac)(C4H6) (X = acac, acetylacetonato)", "ωB97M-V": 7.45, "PBE0-D3(BJ)": 7.32, "r²SCAN-D4": 7.26, "B2GP-PLYP-D3(BJ)": 7.65}], "agreement": {"margin": 0.05, "all methods": {"on_each_member's_sign": {"agree": 3, "disagree": 0}, "on_each_pair's_order": {"agree": 3, "disagree": 0}}, "PBE0-D3(BJ) against ωB97M-V": {"on_each_member's_sign": {"agree": 3, "disagree": 0}, "on_each_pair's_order": {"agree": 3, "disagree": 0}, "mean_difference": -0.11, "mean_absolute_difference_as_percent_of_the_mean_size": 1.5, "mean_absolute_difference_in_changes_between_members_as_percent_of_their_mean_size": 15.4}, "r²SCAN-D4 against ωB97M-V": {"on_each_member's_sign": {"agree": 3, "disagree": 0}, "on_each_pair's_order": {"agree": 3, "disagree": 0}, "mean_difference": -0.173, "mean_absolute_difference_as_percent_of_the_mean_size": 2.4, "mean_absolute_difference_in_changes_between_members_as_percent_of_their_mean_size": 11.5}, "B2GP-PLYP-D3(BJ) against ωB97M-V": {"on_each_member's_sign": {"agree": 3, "disagree": 0}, "on_each_pair's_order": {"agree": 3, "disagree": 0}, "mean_difference": 0.0633, "mean_absolute_difference_as_percent_of_the_mean_size": 1.0, "mean_absolute_difference_in_changes_between_members_as_percent_of_their_mean_size": 84.6}}}, {"quantity": "the adiabatic ionisation energy, in eV", "methods_and_checks": ["Single points in PySCF, in a triple-zeta basis with diffuse functions (quadruple zeta for CCSD(T)), on ωB97X-D3(BJ) structures, with a shared spin–orbit shift and, unless the value is vertical, zero-point energy. A member may never have been made. Each ion has the lowest form that any start reached. Other isomers weren't searched for, and may lie lower. The check that follows covers only the members that are marked as within it. On 23 measured adiabatic ionisation energies of transition metals' compounds (small oxides, carbonyls, Cp compounds and three monofluorides), ωB97M-V is off by a mean of 0.22 eV (2.9%), which passes the limit of 5% that was set beforehand, as do its trends."], "members": [{"member": "RhCp(C4H6) (X = Cp)", "ωB97M-V": 6.78, "PBE0-D3(BJ)": 6.73, "r²SCAN-D4": 6.69, "B2GP-PLYP-D3(BJ)": 6.86}, {"member": "Rh(MeCp)(C4H6) (X = MeCp, methylcyclopentadienyl)", "ωB97M-V": 6.66, "PBE0-D3(BJ)": 6.6, "r²SCAN-D4": 6.56, "B2GP-PLYP-D3(BJ)": 6.72}, {"member": "Rh(acac)(C4H6) (X = acac, acetylacetonato)", "ωB97M-V": 7.17, "PBE0-D3(BJ)": 7.1, "r²SCAN-D4": 7.08, "B2GP-PLYP-D3(BJ)": 7.47}], "agreement": {"margin": 0.05, "all methods": {"on_each_member's_sign": {"agree": 3, "disagree": 0}, "on_each_pair's_order": {"agree": 3, "disagree": 0}}, "PBE0-D3(BJ) against ωB97M-V": {"on_each_member's_sign": {"agree": 3, "disagree": 0}, "on_each_pair's_order": {"agree": 3, "disagree": 0}, "mean_difference": -0.06, "mean_absolute_difference_as_percent_of_the_mean_size": 0.9, "mean_absolute_difference_in_changes_between_members_as_percent_of_their_mean_size": 3.9}, "r²SCAN-D4 against ωB97M-V": {"on_each_member's_sign": {"agree": 3, "disagree": 0}, "on_each_pair's_order": {"agree": 3, "disagree": 0}, "mean_difference": -0.0933, "mean_absolute_difference_as_percent_of_the_mean_size": 1.4, "mean_absolute_difference_in_changes_between_members_as_percent_of_their_mean_size": 2.0}, "B2GP-PLYP-D3(BJ) against ωB97M-V": {"on_each_member's_sign": {"agree": 3, "disagree": 0}, "on_each_pair's_order": {"agree": 3, "disagree": 0}, "mean_difference": 0.147, "mean_absolute_difference_as_percent_of_the_mean_size": 2.1, "mean_absolute_difference_in_changes_between_members_as_percent_of_their_mean_size": 47.1}}}, {"quantity": "the adiabatic electron affinity, in eV", "methods_and_checks": ["Single points in PySCF, in a triple-zeta basis with diffuse functions (quadruple zeta for CCSD(T)), on ωB97X-D3(BJ) structures, with a shared spin–orbit shift and, unless the value is vertical, zero-point energy. A member may never have been made. Each ion has the lowest form that any start reached. Other isomers weren't searched for, and may lie lower. The check that follows covers only the members that are marked as within it. On 36 measured adiabatic electron affinities of transition metals' compounds (mostly oxides and carbonyls, with only two halides), ωB97M-V is off by a mean of 0.20 eV (9.8%), which passes the limit of 12% that was set beforehand, as do its trends."], "members": [{"member": "RhCp(C4H6) (X = Cp)", "note": "In ωB97M-V the anion lies above the neutral and a free electron, so it's at best metastable.", "ωB97M-V": -0.22, "PBE0-D3(BJ)": -0.26, "r²SCAN-D4": -0.18, "B2GP-PLYP-D3(BJ)": -0.43}, {"member": "Rh(MeCp)(C4H6) (X = MeCp, methylcyclopentadienyl)", "note": "Rh(MeCp)(C4H6)⁻ has 1 stretched or broken Rh–C bond (3.75 Å). So this value isn't comparable with an intact ion's. In ωB97M-V the anion lies above the neutral and a free electron, so it's at best metastable.", "ωB97M-V": -0.25, "PBE0-D3(BJ)": -0.32}, {"member": "Rh(acac)(C4H6) (X = acac, acetylacetonato)", "ωB97M-V": 0.29, "PBE0-D3(BJ)": 0.25, "r²SCAN-D4": 0.3, "B2GP-PLYP-D3(BJ)": 0.1}]}, {"quantity": "the peak of the total cross section for ionisation by electrons, in Å²", "methods_and_checks": ["The binary-encounter-Bethe (BEB) model, on PySCF's Hartree–Fock orbitals with its threshold moved to DFT's ionisation energy, or on G₀W₀'s levels from ωB97X-D3(BJ). Both have core potentials beyond Ne. On 1 measured peak cross section of a transition metal's compound, BEB on Hartree–Fock's levels is off by 0.30 Å² (2.0%), but that is too few to judge."], "members": [{"member": "RhCp(C4H6) (X = Cp)", "BEB on Hartree–Fock's levels": 25.7, "BEB on G₀W₀'s levels": 30.6}, {"member": "Rh(MeCp)(C4H6) (X = MeCp, methylcyclopentadienyl)", "BEB on Hartree–Fock's levels": 28.3, "BEB on G₀W₀'s levels": 33.7}, {"member": "Rh(acac)(C4H6) (X = acac, acetylacetonato)", "BEB on Hartree–Fock's levels": 29.1, "BEB on G₀W₀'s levels": 34.5}], "agreement": {"BEB on G₀W₀'s levels against BEB on Hartree–Fock's levels": {"on_each_member's_sign": {"agree": 3, "disagree": 0}, "on_each_pair's_order": {"agree": 3, "disagree": 0}, "mean_difference": 5.23, "mean_absolute_difference_as_percent_of_the_mean_size": 18.9, "mean_absolute_difference_in_changes_between_members_as_percent_of_their_mean_size": 14.7}}}, {"quantity": "the mean static electronic polarisability, in Å³", "methods_and_checks": ["ωB97M-V without its VV10 term, in PySCF, with all electrons in x2c-TZVPPall and diffuse functions. The polarisability is the electronic part alone, from the dipole in small static fields. The check that follows covers only the members that are marked as within it. On 16 measured polarisabilities (of hydrides, halides, three metallocenes and OsO4), ωB97M-V is off by a mean of 0.31 Å³ (3.6%), which passes the limit of 6% that was set beforehand, as do its trends."], "members": [{"member": "RhCp(C4H6) (X = Cp)", "ωB97M-V": 19.7}, {"member": "Rh(MeCp)(C4H6) (X = MeCp, methylcyclopentadienyl)", "ωB97M-V": 21.6}, {"member": "Rh(acac)(C4H6) (X = acac, acetylacetonato)", "ωB97M-V": 22.7}]}]}